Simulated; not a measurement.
{"formula": "CaOsO3", "space_group": "Pnma", "property": "magnetic moments under pressure", "method": {"name": "r²SCAN, from cells of slightly less and more volume with the shape and atoms relaxed, at 0 K", "program": "dft", "known_error": "In our tests of r²SCAN on three strongly magnetic metals, the net moment's fall with pressure was within 12% of the measured one in two of them, but three times too small in YFe₂, and in 29 crystals whose d ln m/d ln V was 1 or more, another meta-GGA found no magnetic order in half, and typically differed by a factor of two in the rest."}, "notes": ["The values leave out spin–orbit coupling.", "The remaining notes are on the crystal's structure and ground state.", "Without a U, r²SCAN can turn an insulating oxide or halide with moments into a metal.", "The magnetic orders were compared without spin–orbit coupling, which is strong on Os, and can change which is lowest.", "r²SCAN can give a metal moments that are too large, or that the real one lacks, and can choose the wrong order."], "caution": "The crystal's structure or ground state is in some doubt; see the notes after the results.", "values": {"log_moment_slope_with_log_volume": 0.38, "hydrostatic_bulk_modulus_GPa": 197}, "structure": {"cell": {"a": 5.614, "b": 7.669, "c": 5.335}, "sites": [["Ca", "4c", 0.0631, 0.25, 0.48], ["Os", "4a", 0, 0, 0], ["O", "4c", 0.4694, 0.25, 0.6032], ["O", "8d", 0.201, 0.5488, 0.6945]], "relaxed_in": "r²SCAN", "starting_structure": "a calculated one from the Open Quantum Materials Database"}, "ground_state": {"method": "r²SCAN", "program": "dft", "energy_above_hull_meV_per_atom": 86, "magnetic_order": "antiferromagnetic", "kind_of_order_is_decided_in_this_method": false}, "notes_on_the_results": {"notes": ["With 2% less and more volume (steps of 0.02 in ln V), and the shape and atoms relaxed, in the same magnetic order, the pressure changes by +4.08 and −3.79 GPa, which is a bulk modulus of 197 GPa. Each 1% of volume changes a by 0.17%, b by 0.37% and c by 0.46%.", "The integral of the spin density's size, which is 0.38 μB per atom, changes by −0.83% when squeezed and by +0.71% when stretched, so d ln m/d ln V is 0.38.", "The remaining notes are on the crystal's structure and ground state.", "Another structure of this formula, one from OQMD in space group C2/m, lies 19 meV per atom below the crystal.", "The magnetic order is undecided, since the lowest states are too close to rank with confidence.", "By the formula's charges, its Os has four 5d electrons, and in an octahedron spin–orbit coupling usually leaves such an ion with no moment (J = 0). So the real crystal may well have no moments on Os, and no order of them. In our tests K₂OsBr₆ and Ba₂YIrO₆ kept their moments even with the coupling, though both are really non-magnetic (Warzanowski et al., doi:10.1103/PhysRevB.108.125120, 2023; and Hammerath et al., arXiv:1707.06027, 2017)."]}, "run_times": {"this_property": ["r²SCAN relaxation in a fixed cell, 8 runs (40 atoms, 196 k-points, spin-polarised): from 80 s (2 steps) to 3.3 min (5 steps) on 16 vCPUs, summing to 18 min."]}}